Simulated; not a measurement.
{"conductor": "Cu (fcc)", "boundary": "Σ61 (650)[001] symmetric tilt boundary", "disorientation_deg": 10.4, "series": ["The resistance of grain boundaries in Cu (fcc): symmetric tilt about [001]", "The resistance of the Σ61 (650)[001] symmetric tilt boundary in cubic conductors"], "method": "Landauer transmission at zero bias between two semi-infinite perfect crystals, from plane-wave PAW DFT in our DFT code, in r²SCAN, PBEsol and LAK (the meta-GGA of Lebeda, Aschebrock and Kümmel), all on one structure. The junction's potential comes from a slab of 479 atoms, with about 15 Å or more of each crystal, k-points that span 38 Å or more, a Gaussian smearing of 0.1 eV and no search for lower electronic states. Each crystal's potential comes from a bulk run of its own. The plane waves fade out smoothly around 450 eV in r²SCAN, 360 eV in PBEsol and 570 eV in LAK. The conductance per area, G, is averaged over the electrons' energies at 300 K, with the atoms at rest, and is summed over 1,022 inequivalent k-points in r²SCAN, which the program refined. With G₁ and G₂ the perfect crystals' ballistic conductances, the specific resistance is 1/G − (1/G₁ + 1/G₂)/2, a formula that takes the arriving electrons' directions to be randomised. 1 fΩ m² is 10⁻¹⁵ Ω m². In r²SCAN, PBEsol and LAK we left out the program's second self-consistent run, at 300 K and on refined k-points.", "structure_found_by": "The clean boundary is flat, ordered and at 0 K. 5,624 trials on interatomic potentials, ranked by the learned potential PET-MAD, proposed its forms. r²SCAN relaxed the best in a periodic bicrystal, whose boundaries are about 13 Å apart, and this is the lowest that ended soundly, or the simplest that ties with it. It was then set between two perfect crystals at r²SCAN's lattice, which were held at the offset of that bicrystal's grains, and r²SCAN relaxed the 25 Å between them again, in a slab with about 7 Å or more of each.", "tests": "On 15 ordered grain boundaries in 11 conductors, 25 Å of each crystal in the slab changed the resistance by at most 0.5%. Relaxing a region about 10 Å thicker around each of those boundaries changed its resistance by at most 2%. As a second code, SIESTA with TBtrans repeated 200 of our smaller ordered boundaries in PBEsol, on the same structures and by the same formula. Of those, 95 had a guest, and 183 were drawn at random. It gave no result on 2 more. Our DFT code's whole resistance differed from SIESTA's by a median 1.3%, and by at most 20%.", "lab_check": "This method missed its lab check. As a share of what measured polycrystals show for each boundary crossed, which is itself uncertain by up to twofold, the median resistance of clean coincidence boundaries was about 90% in Al, 20% in Cu and 20% in Ni. Against less certain measurements it was about 50% in Au and 80% in Mo. Aluminium's coherent twin resisted 9 times as much as in its one measurement, in each of two programs. Earlier studies by this method missed too, as real boundaries in bulk metals resisted more than the calculated ones.", "doubts": ["Some of these results are doubtful; see the notes after them."], "results": {"r²SCAN": {"specific_resistance_fOhm_m2": 0.0509, "conductance_per_fOhm_m2": 1.105, "perfect_crystal's_ballistic_conductance_per_fOhm_m2": 1.17, "percent_of_channels_reflected": 5.63, "program's_estimate_of_the_k_sum's_error_in_the_conductance_percent": 0.3}, "PBEsol": {"specific_resistance_fOhm_m2": 0.0508, "conductance_per_fOhm_m2": 1.106, "perfect_crystal's_ballistic_conductance_per_fOhm_m2": 1.17, "percent_of_channels_reflected": 5.62, "program's_estimate_of_the_k_sum's_error_in_the_conductance_percent": 0.3}, "LAK": {"specific_resistance_fOhm_m2": 0.0529, "conductance_per_fOhm_m2": 1.101, "perfect_crystal's_ballistic_conductance_per_fOhm_m2": 1.17, "percent_of_channels_reflected": 5.82, "program's_estimate_of_the_k_sum's_error_in_the_conductance_percent": 0.3}}, "range_across_methods_as_percent_of_their_mean": 4.1, "resistivity_that_one_such_boundary_across_a_line_every_10_nm_would_add_uOhm_cm": {"r²SCAN": 0.509, "PBEsol": 0.508, "LAK": 0.529}, "the_boundary": {"about": "In r²SCAN, for the clean boundary in the periodic bicrystal. A bond joins atoms within 3.05 Å. An atom is disturbed if its neighbours lie, as a root mean square, over a tenth of the shortest bond from their places in either grain. The grains are distorted even in their middles, so the bicrystal's two boundaries interact. ", "lattice_constants_A": [3.576, 3.576, 3.576], "energy_J_m2": 0.507, "excess_volume_A3_per_A2": 0.11, "repeat's_area_A2": 99.9, "the_boundary's_plane_is": "a mirror", "disturbed_atoms_per_nm2": 20.0, "net_bonds_missing_per_nm2": 4.0, "shortest_distances_A": {"bicrystal": {"Cu–Cu": 2.3}, "bulk": {"Cu–Cu": 2.53}}}, "its_electrons": {"method": "r²SCAN", "percent_reflected_at_0.15_eV_below_the_Fermi_level_at_it_and_0.15_eV_above": [5.1, 5.6, 6.2], "least_and_most_Bader_charge_e": {"between_the_crystals": {"Cu": [-0.07, 0.07]}, "in_the_lower_crystal": {"Cu": 0.0}}}, "structure": {"repeat_in_the_plane_A": [[7.1513, 0.0, 0.0], [1.7878, 13.9634, 0.0]], "lower_crystal": {"fills_the_heights_below_A": 0.225, "vectors_A": [[-3.5757, 0.0, 0.0], [1.7878, -13.9634, 0.0], [0.0, 2.518, 0.2289]], "atoms_A": [["Cu", 3.576, 0.0, 6.291]]}, "atoms_between_A": [["Cu", 5.363, 4.355, 0.314], ["Cu", 1.788, 4.354, 0.313], ["Cu", 5.363, 6.881, 0.555], ["Cu", 1.788, 6.881, 0.558], ["Cu", 5.363, 9.391, 0.812], ["Cu", 1.788, 9.392, 0.812], ["Cu", 5.363, 11.896, 1.047], ["Cu", 1.788, 11.897, 1.047], ["Cu", 3.576, 0.447, 1.253], ["Cu", 7.151, 0.447, 1.253], ["Cu", 3.576, 2.977, 1.454], ["Cu", 7.151, 2.977, 1.454], ["Cu", 3.574, 5.51, 1.674], ["Cu", 7.152, 5.51, 1.675], ["Cu", 3.574, 8.029, 1.951], ["Cu", 7.152, 8.029, 1.951], ["Cu", 3.576, 10.529, 2.204], ["Cu", 7.151, 10.529, 2.204], ["Cu", 3.575, 13.035, 2.411], ["Cu", 7.151, 13.035, 2.411], ["Cu", 1.787, 1.593, 2.598], ["Cu", 5.363, 1.594, 2.598], ["Cu", 1.788, 4.13, 2.79], ["Cu", 5.363, 4.132, 2.792], ["Cu", 1.788, 6.661, 3.062], ["Cu", 5.363, 6.661, 3.051], ["Cu", 1.788, 9.166, 3.359], ["Cu", 5.363, 9.163, 3.362], ["Cu", 1.788, 11.662, 3.595], ["Cu", 5.363, 11.662, 3.594], ["Cu", 7.151, 0.211, 3.768], ["Cu", 3.575, 0.211, 3.768], ["Cu", 7.15, 2.745, 3.933], ["Cu", 3.576, 2.745, 3.933], ["Cu", 7.154, 5.286, 4.149], ["Cu", 3.572, 5.286, 4.149], ["Cu", 7.154, 7.803, 4.483], ["Cu", 3.572, 7.804, 4.483], ["Cu", 7.149, 10.295, 4.767], ["Cu", 3.577, 10.295, 4.767], ["Cu", 7.151, 12.797, 4.949], ["Cu", 3.575, 12.797, 4.949], ["Cu", 5.363, 1.36, 5.093], ["Cu", 1.787, 1.359, 5.092], ["Cu", 5.363, 3.904, 5.259], ["Cu", 1.787, 3.899, 5.255], ["Cu", 5.363, 6.439, 5.53], ["Cu", 1.788, 6.44, 5.568], ["Cu", 5.363, 8.926, 5.929], ["Cu", 1.787, 8.939, 5.92], ["Cu", 5.363, 11.424, 6.15], ["Cu", 1.787, 11.424, 6.155], ["Cu", 3.576, -0.026, 6.282], ["Cu", -0.001, -0.025, 6.282], ["Cu", 7.149, 2.511, 6.406], ["Cu", 3.578, 2.511, 6.406], ["Cu", 3.566, 5.063, 6.606], ["Cu", 7.161, 5.063, 6.607], ["Cu", 7.163, 7.582, 7.029], ["Cu", 3.563, 7.582, 7.029], ["Cu", 3.583, 10.057, 7.348], ["Cu", 7.143, 10.058, 7.348], ["Cu", 3.575, 12.56, 7.492], ["Cu", 7.151, 12.561, 7.492], ["Cu", 1.787, 1.12, 7.584], ["Cu", 5.364, 1.124, 7.588], ["Cu", 1.788, 3.666, 7.706], ["Cu", 5.363, 3.675, 7.712], ["Cu", 5.363, 6.219, 7.962], ["Cu", 1.788, 6.23, 8.085], ["Cu", 1.787, 8.718, 8.509], ["Cu", 5.363, 8.672, 8.542], ["Cu", 5.363, 11.185, 8.719], ["Cu", 1.787, 11.19, 8.726], ["Cu", 5.363, 13.705, 8.803], ["Cu", 1.787, 13.705, 8.805], ["Cu", 7.157, 2.278, 8.873], ["Cu", 3.569, 2.278, 8.873], ["Cu", 3.553, 4.839, 9.031], ["Cu", 7.174, 4.839, 9.031], ["Cu", 7.186, 7.36, 9.626], ["Cu", 3.539, 7.36, 9.626], ["Cu", 3.6, 9.817, 9.959], ["Cu", 7.126, 9.818, 9.959], ["Cu", 3.581, 12.336, 10.042], ["Cu", 7.145, 12.336, 10.043], ["Cu", 1.787, 0.912, 10.083], ["Cu", 5.362, 0.909, 10.087], ["Cu", 5.363, 3.437, 10.138], ["Cu", 1.787, 3.474, 10.155], ["Cu", 5.363, 5.969, 10.299], ["Cu", 1.787, 6.024, 10.643], ["Cu", 1.787, 8.504, 11.133], ["Cu", 5.363, 8.324, 11.264], ["Cu", 1.787, 10.994, 11.297], ["Cu", 1.788, 13.534, 11.325], ["Cu", 5.362, 13.526, 11.325], ["Cu", 5.362, 10.946, 11.308], ["Cu", 7.158, 2.121, 11.348], ["Cu", 3.567, 2.119, 11.347], ["Cu", 3.598, 4.675, 11.415], ["Cu", 7.126, 4.676, 11.415], ["Cu", 1.787, 3.419, 12.583], ["Cu", 1.788, 0.821, 12.583], ["Cu", 3.581, 12.216, 12.583], ["Cu", 3.57, 9.626, 12.583], ["Cu", 3.185, 7.042, 12.583], ["Cu", 5.362, 6.031, 12.583], ["Cu", 5.361, 0.819, 12.583], ["Cu", 7.145, 12.217, 12.583], ["Cu", 7.156, 9.628, 12.583], ["Cu", 7.538, 7.043, 12.583], ["Cu", 5.362, 3.365, 12.583], ["Cu", 7.126, 4.676, 13.75], ["Cu", 3.598, 4.675, 13.75], ["Cu", 3.567, 2.119, 13.818], ["Cu", 7.158, 2.121, 13.818], ["Cu", 5.362, 13.526, 13.84], ["Cu", 1.788, 13.534, 13.84], ["Cu", 5.362, 10.946, 13.858], ["Cu", 1.787, 10.994, 13.869], ["Cu", 5.363, 8.324, 13.902], ["Cu", 1.787, 8.504, 14.033], ["Cu", 1.787, 6.024, 14.522], ["Cu", 5.363, 5.969, 14.867], ["Cu", 1.787, 3.474, 15.01], ["Cu", 5.363, 3.437, 15.027], ["Cu", 5.362, 0.909, 15.079], ["Cu", 7.145, 12.336, 15.122], ["Cu", 1.787, 0.912, 15.082], ["Cu", 3.581, 12.336, 15.123], ["Cu", 7.126, 9.818, 15.207], ["Cu", 3.6, 9.817, 15.207], ["Cu", 3.539, 7.36, 15.54], ["Cu", 7.186, 7.36, 15.54], ["Cu", 7.174, 4.839, 16.134], ["Cu", 3.553, 4.839, 16.135], ["Cu", 3.569, 2.278, 16.292], ["Cu", 7.157, 2.278, 16.292], ["Cu", 1.787, 13.705, 16.36], ["Cu", 5.363, 13.705, 16.363], ["Cu", 1.787, 11.19, 16.439], ["Cu", 5.363, 11.185, 16.446], ["Cu", 5.363, 8.672, 16.624], ["Cu", 1.787, 8.718, 16.656], ["Cu", 1.788, 6.23, 17.081], ["Cu", 5.363, 6.219, 17.203], ["Cu", 5.363, 3.675, 17.453], ["Cu", 1.788, 3.666, 17.46], ["Cu", 5.364, 1.124, 17.577], ["Cu", 1.787, 1.12, 17.581], ["Cu", 7.151, 12.561, 17.673], ["Cu", 3.575, 12.56, 17.674], ["Cu", 7.143, 10.058, 17.817], ["Cu", 3.583, 10.057, 17.817], ["Cu", 3.563, 7.582, 18.137], ["Cu", 7.163, 7.582, 18.137], ["Cu", 7.161, 5.063, 18.559], ["Cu", 3.566, 5.063, 18.559], ["Cu", 3.578, 2.511, 18.76], ["Cu", 7.149, 2.511, 18.76], ["Cu", 3.576, -0.026, 18.883], ["Cu", -0.001, -0.025, 18.883], ["Cu", 5.363, 11.424, 19.015], ["Cu", 1.787, 11.424, 19.01], ["Cu", 5.363, 8.926, 19.237], ["Cu", 1.787, 8.939, 19.245], ["Cu", 5.363, 6.439, 19.635], ["Cu", 1.788, 6.44, 19.597], ["Cu", 5.363, 3.904, 19.906], ["Cu", 1.787, 3.899, 19.911], ["Cu", 5.363, 1.36, 20.073], ["Cu", 1.787, 1.359, 20.073], ["Cu", 7.151, 12.797, 20.217], ["Cu", 3.575, 12.797, 20.217], ["Cu", 7.149, 10.295, 20.399], ["Cu", 3.577, 10.295, 20.398], ["Cu", 7.154, 7.803, 20.683], ["Cu", 3.572, 7.804, 20.682], ["Cu", 7.154, 5.286, 21.016], ["Cu", 3.572, 5.286, 21.016], ["Cu", 7.15, 2.745, 21.232], ["Cu", 3.576, 2.745, 21.233], ["Cu", 7.151, 0.211, 21.397], ["Cu", 3.575, 0.211, 21.398], ["Cu", 1.788, 11.662, 21.57], ["Cu", 5.363, 11.662, 21.572], ["Cu", 1.788, 9.166, 21.806], ["Cu", 5.363, 9.163, 21.804], ["Cu", 1.788, 6.661, 22.103], ["Cu", 5.363, 6.661, 22.115], ["Cu", 1.788, 4.13, 22.376], ["Cu", 5.363, 4.132, 22.374], ["Cu", 1.787, 1.593, 22.567], ["Cu", 5.363, 1.594, 22.567], ["Cu", 3.575, 13.035, 22.755], ["Cu", 7.151, 13.035, 22.755], ["Cu", 3.576, 10.529, 22.962], ["Cu", 7.151, 10.529, 22.962], ["Cu", 3.574, 8.029, 23.214], ["Cu", 7.152, 8.029, 23.214], ["Cu", 3.574, 5.51, 23.491], ["Cu", 7.152, 5.51, 23.491], ["Cu", 3.576, 2.977, 23.712], ["Cu", 7.151, 2.977, 23.712], ["Cu", 3.576, 0.447, 23.912], ["Cu", 7.151, 0.447, 23.912], ["Cu", 5.363, 11.896, 24.118], ["Cu", 1.788, 11.897, 24.118], ["Cu", 5.363, 9.391, 24.353], ["Cu", 1.788, 9.392, 24.354], ["Cu", 5.363, 6.881, 24.61], ["Cu", 1.788, 6.881, 24.607], ["Cu", 5.363, 4.355, 24.852], ["Cu", 1.788, 4.354, 24.852]], "upper_crystal": {"fills_the_heights_above_A": 24.94, "vectors_A": [[3.5757, 0.0, 0.0], [-1.7878, 13.9634, 0.0], [0.0, -2.518, 0.2289]], "atoms_A": [["Cu", 3.576, 0.0, 18.874]]}}, "notes_on_the_results": {"doubts": ["Few or none of the search's random starts led straight to this form, so a lower one may well exist.", "The bicrystal in which it was searched was distorted even in its grains' middles, so thicker grains may have another form."]}, "run_times": ["r²SCAN relaxation between two leads, in our DFT code (339 atoms): 46 s on one H200.", "r²SCAN transmission in our DFT code (479 atoms): 1,320 s on one H100.", "PBEsol transmission in our DFT code (479 atoms): 1,032 s on one H200.", "LAK transmission in our DFT code (479 atoms): 1,084 s on one H200."]}